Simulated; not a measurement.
{"formula": "Sb2Se3", "space_group": "Fdd2", "property": "band gap", "method": {"name": "HSE06, without phonons or spin–orbit coupling, but for the values that name the coupling", "program": "dft"}, "notes": ["HSE06's band edges were sought on its k-mesh, at points where the ground state's bands lie at or near their edges, and where its own levels pointed to a narrower gap. So a place that symmetry doesn't fix is usually taken from those bands, and is only rough.", "The change that spin–orbit coupling makes to the gap is from HSE06 made self-consistent with it.", "In our tests on 16 gaps under 4 eV, HSE06 with the coupling was 0.2 eV narrower than measured on average, and it can be 1 eV narrower in an ionic crystal.", "Coordinates of k are in the reciprocal axes of the conventional cell.", "The remaining notes are on the crystal's structure and ground state.", "The ground state's two gaps alone don't show whether spin–orbit coupling has inverted the bands."], "caution": "The crystal's structure or ground state is in some doubt; see the notes after the results.", "structure": {"cell": {"a": 12.58, "b": 13.102, "c": 6.902}, "sites": [["Sb", "16b", 0.1213, 0.1967, 0], ["Se", "8a", 0, 0, 0.0743], ["Se", "16b", 0.0502, 0.1352, 0.6148]], "relaxed_in": "r²SCAN+rVV10", "starting_structure": "a calculated one from the Alexandria database"}, "values": {"band_gap_eV": 0.54, "gap_type": "direct", "valence_top_at": "near k = (0, 0.86, 0.01)", "conduction_bottom_at": "near k = (0, 0.86, 0.01)", "least_direct_gap_eV": 0.54, "band_gap_with_spin_orbit_eV": 0.38, "gap_type_with_spin_orbit": "indirect, but nearly direct", "least_direct_gap_with_spin_orbit_eV": 0.4}, "measured": ["Measured on Sb2Se3 (orthorhombic, Pnma): band gap 1.2 eV.", "Measured on Sb2Se3 (orthorhombic, Pnma): band gap 1.2 eV (0 K, approximate).", "Measured on Sb2Se3 (phase not stated): smallest direct gap 1.17 eV (polycrystal, stoichiometric).", "Measured on Sb2Se3 (Pnma): smallest direct gap 1.22 eV.", "Measured on Sb2Se3 (orthorhombic, Pnma): smallest direct gap 1.17 eV (298 K)."], "ground_state": {"method": "r²SCAN+rVV10", "program": "dft", "energy_above_hull_meV_per_atom": 107, "band_gap_eV": 0.3, "band_gap_with_spin_orbit_eV": 0.17, "magnetic_order": "none"}, "notes_on_the_results": {"notes": ["The remaining notes are on the crystal's structure and ground state.", "The crystal lies 107 meV per atom above another structure of this formula, a measured one (COD 1537807) in space group Pnma, whose strongest bonds, judged by their lengths, form chains."], "on_the_method": {"known_error": "In our tests on 27 semiconductors to which it gave under 1 eV, HSE06 missed the measured gap by 0.2 eV on average."}}, "run_times": {"this_property": ["HSE06 single point with band energies, 10 runs (10 atoms): from 38 s (3×3×3 k-mesh, bands at 6 k-points) to 87 s (4×4×4 k-mesh, bands at 16 k-points) on 16 vCPUs (AMD EPYC), summing to 11 min.", "HSE06+SOC single point with band energies, 3 runs (10 atoms, 45 k-points): from 4.9 min (bands at 7 k-points) to 5.7 min (bands at 6 k-points) on 32 vCPUs (AMD EPYC), summing to 16 min.", "Together these used 11 vCPU-hours."]}}